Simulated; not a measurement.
{"material": "amorphous Si₆₉Al₃₁ oxynitride with 17% N", "family": "silicate glasses and oxynitrides", "design": {"base": "Si", "second": "Al", "second_percent": 31, "third": null, "third_percent": 0, "fourth": null, "fourth_percent": 0, "nitrogen": 17}, "nominal_atomic_percent": {"Al": 11.48, "N": 10.7, "O": 52.26, "Si": 25.55}, "method": "One cell of this glass, which learned potentials quenched from the melt and DFT then relaxed. One cell's values scatter about the glass's. Springs kept the hot anions from pairing. So fast a quench leaves more disorder than a real glass has, and the composition may really crystallise or unmix. VASP then calculated the cells in r²SCAN+rVV10 at one k-point, without spin. A cell counts as relaxed if no force is over 0.15 eV/Å. A learned potential proposes how the ions follow a strain or a field, and directions in which it slides are pinned. That can leave one cell's modulus a fifth too high. The moduli are Voigt's averages, an upper bound. Neighbours are counted within 1.32 times the cation's usual distance to its three nearest anions, and their means are over the cations. The mean bond length averages each kind of bond's median. The formation energy is from the elements' crystals and molecules, whose runs had their own cutoff and k-meshes, with no correction. The electrons' responses are plain r²SCAN's. The spectrum is of independent electrons on a finer mesh, with the empty bands raised by HSE06's shift. Tauc's line is fitted where α is 30,000 to 200,000 per cm, and no gap is given where it ends well below the cells' lowest transitions. The index is at 633 nm, from ε∞ in a finite field, with that spectrum's dispersion.", "check_against_measurements": {"summary": "Against measurements on dense films and bulk glasses of oxides and oxynitrides, this method's mean error, and its root-mean-square error in a change, were: density 1% low and 5% (45 cases); Young's modulus 18% low and 21% (29 cases); index 1% high and 3% (34 cases); dielectric constant κ 3% low and 37% (76 cases); Tauc gap 13% low and 23% (31 cases, and 1 with no value). Over amorphous materials of all sorts, they were 1% high and 2% for 50 bond lengths, and 1% high and 13% for 53 coordination numbers. No formation energy or thermal conductivity was compared.", "properties": {"density": {"bar": "met", "least_change_taken_as_resolved": "12%"}, "Young's modulus": {"bar": "missed, with an error in a change of 21% (23% among films), against a bar of 11% and 64% for predicting no change", "least_change_taken_as_resolved": "26%"}, "refractive index": {"bar": "missed, with an error in a change of 4.1% among films, against a bar of 3.5% and 19% for predicting no change", "least_change_taken_as_resolved": "7%"}, "dielectric constant κ": {"bar": "missed, with an error in a change of 37% (45% among films), against a bar of 15% and 90% for predicting no change", "least_change_taken_as_resolved": "57%"}, "Tauc gap": {"bar": "missed, with an error in a change of 23%, against a bar of 9% and 39% for predicting no change", "least_change_taken_as_resolved": "26%"}, "mean bond length": {"bar": "missed, with an error in a change of 2.7% among films, against a bar of 2% and 22% for predicting no change", "least_change_taken_as_resolved": "4%"}, "mean coordination number": {"bar": "missed, with an error in a change of 13% (15% among films), against a bar of 10% and 69% for predicting no change", "least_change_taken_as_resolved": "17%"}}}, "atoms_in_the_cell": {"Al": 12, "N": 10, "O": 53, "Si": 25}, "density_g_per_cm3": 2.375, "youngs_modulus_gpa": 95.016, "mean_coordination": 4.054, "mean_bond_length_angstrom": 1.695, "formation_energy_ev_per_atom": -2.626, "static_dielectric_constant": 4.734, "refractive_index": 1.557, "tauc_gap_ev": 6.043, "bulk_modulus_gpa": 63.421, "shear_modulus_gpa": 37.997, "electronic_dielectric_constant": 2.39, "hse06_gap_between_levels_at_gamma_ev": 4.639, "failures": [], "structure_from_the_learned_potential": {"cubic_cell_side_angstrom": 11.209, "positions_angstrom": {"Al": [[1.654, 2.363, 3.699], [6.284, 9.909, 1.629], [8.559, 3.243, 5.906], [1.725, 6.618, 3.584], [8.558, 2.072, 9.103], [5.854, 10.746, 9.786], [7.222, 3.104, 11.135], [4.803, 1.955, 3.685], [3.17, 6.59, 0.677], [0.392, 3.387, 8.591], [10.291, 2.594, 0.003], [3.121, 0.228, 5.856]], "N": [[8.592, 1.828, 11.157], [1.582, 7.688, 5.031], [5.57, 2.945, 7.862], [6.205, 9.042, 9.57], [6.906, 6.702, 9.968], [9.825, 8.284, 5.444], [7.584, 3.946, 9.35], [0.937, 10.142, 1.025], [3.556, 9.641, 5.502], [5.577, 2.497, 10.743]], "O": [[0.188, 8.735, 3.155], [10.266, 2.705, 9.451], [1.484, 11.128, 7.075], [8.249, 1.739, 5.023], [5.65, 5.62, 7.782], [0.642, 2.48, 7.21], [9.969, 10.709, 10.817], [3.699, 1.574, 6.738], [7.032, 0.947, 9.145], [4.028, 0.479, 4.224], [9.605, 6.667, 1.13], [3.277, 5.502, 8.711], [11.157, 6.205, 3.878], [11.185, 8.137, 10.785], [2.61, 5.218, 3.562], [3.357, 2.935, 3.266], [1.471, 1.049, 2.622], [7.843, 10.672, 1.392], [3.787, 4.307, 6.425], [10.458, 4.12, 0.735], [1.901, 5.933, 10.902], [7.536, 4.368, 6.642], [8.419, 10.497, 6.478], [1.726, 1.341, 5.134], [4.069, 5.259, 1.462], [9.263, 4.723, 2.961], [9.476, 5.986, 9.924], [0.667, 5.08, 8.599], [1.895, 3.388, 9.898], [0.686, 1.692, 0.237], [2.809, 9.734, 2.883], [5.435, 9.809, 3.146], [7.917, 4.717, 0.553], [4.604, 0.557, 9.116], [2.055, 3.684, 1.308], [1.032, 10.194, 9.52], [8.856, 1.913, 7.352], [5.404, 11.025, 0.363], [6.298, 8.307, 0.999], [2.093, 7.48, 1.952], [10.558, 9.577, 7.72], [3.273, 1.527, 0.38], [1.948, 8.664, 7.521], [5.426, 2.735, 5.076], [9.896, 4.225, 5.443], [8.251, 8.239, 7.74], [8.784, 8.454, 10.309], [4.229, 7.477, 10.881], [5.459, 1.763, 2.095], [10.15, 0.779, 1.787], [10.507, 0.625, 5.775], [3.743, 7.017, 6.545], [0.431, 3.563, 3.657]], "Si": [[7.954, 5.424, 10.145], [1.508, 9.051, 2.247], [4.091, 5.645, 7.313], [9.378, 5.08, 1.412], [8.918, 0.767, 6.111], [4.05, 10.056, 3.9], [4.899, 1.397, 0.63], [0.921, 9.814, 7.948], [1.959, 5.175, 9.532], [6.591, 4.299, 7.904], [3.144, 4.325, 2.371], [4.586, 2.862, 6.452], [0.116, 9.764, 10.778], [11.127, 7.909, 4.604], [9.794, 7.323, 10.848], [2.74, 8.252, 6.125], [5.562, 1.852, 9.121], [0.671, 1.178, 6.347], [9.287, 9.081, 6.753], [10.515, 4.638, 4.046], [7.599, 8.161, 9.204], [5.781, 7.825, 10.769], [2.107, 2.6, 0.138], [0.527, 0.512, 1.52], [8.984, 0.292, 0.703]]}}, "structure_relaxed_by_dft": {"cubic_cell_side_angstrom": 11.208, "positions_angstrom": {"Al": [[1.662, 2.365, 3.699], [6.283, 9.903, 1.629], [8.566, 3.243, 5.912], [1.733, 6.62, 3.586], [8.553, 2.073, 9.103], [5.849, 10.745, 9.779], [7.217, 3.106, 11.138], [4.805, 1.953, 3.687], [3.158, 6.589, 0.666], [0.379, 3.387, 8.594], [10.291, 2.58, 0.014], [3.114, 0.232, 5.858]], "N": [[8.582, 1.832, 11.163], [1.584, 7.691, 5.032], [5.572, 2.945, 7.862], [6.203, 9.039, 9.564], [6.911, 6.705, 9.972], [9.824, 8.279, 5.451], [7.586, 3.945, 9.354], [0.938, 10.141, 1.024], [3.556, 9.646, 5.512], [5.575, 2.497, 10.74]], "O": [[0.184, 8.736, 3.156], [10.26, 2.695, 9.46], [1.484, 11.119, 7.062], [8.254, 1.745, 5.011], [5.648, 5.621, 7.79], [0.636, 2.464, 7.227], [9.972, 10.72, 10.81], [3.693, 1.576, 6.743], [7.033, 0.941, 9.144], [4.014, 0.485, 4.227], [9.616, 6.666, 1.128], [3.271, 5.49, 8.708], [11.165, 6.206, 3.888], [11.192, 8.14, 10.769], [2.637, 5.232, 3.56], [3.361, 2.935, 3.264], [1.464, 1.053, 2.629], [7.847, 10.657, 1.391], [3.795, 4.31, 6.419], [10.464, 4.111, 0.739], [1.881, 5.935, 10.899], [7.54, 4.365, 6.645], [8.421, 10.495, 6.482], [1.727, 1.345, 5.133], [4.064, 5.249, 1.433], [9.268, 4.72, 2.967], [9.479, 5.988, 9.92], [0.654, 5.08, 8.588], [1.883, 3.389, 9.9], [0.692, 1.681, 0.23], [2.806, 9.734, 2.889], [5.43, 9.826, 3.143], [7.926, 4.713, 0.557], [4.597, 0.558, 9.114], [2.047, 3.674, 1.315], [1.04, 10.205, 9.518], [8.851, 1.914, 7.348], [5.408, 11.022, 0.362], [6.281, 8.303, 0.994], [2.092, 7.479, 1.948], [10.558, 9.588, 7.722], [3.276, 1.525, 0.378], [1.946, 8.658, 7.525], [5.433, 2.727, 5.08], [9.909, 4.217, 5.45], [8.263, 8.238, 7.749], [8.786, 8.458, 10.313], [4.211, 7.477, 10.863], [5.461, 1.762, 2.099], [10.151, 0.794, 1.777], [10.504, 0.621, 5.77], [3.741, 7.018, 6.545], [0.447, 3.574, 3.654]], "Si": [[7.956, 5.422, 10.142], [1.505, 9.051, 2.248], [4.09, 5.646, 7.315], [9.387, 5.079, 1.415], [8.913, 0.764, 6.104], [4.046, 10.06, 3.907], [4.903, 1.396, 0.63], [0.925, 9.814, 7.949], [1.946, 5.175, 9.526], [6.594, 4.301, 7.909], [3.145, 4.326, 2.365], [4.586, 2.86, 6.454], [0.119, 9.77, 10.775], [11.13, 7.914, 4.611], [9.801, 7.324, 10.843], [2.739, 8.253, 6.126], [5.557, 1.852, 9.12], [0.669, 1.175, 6.342], [9.287, 9.079, 6.76], [10.524, 4.643, 4.052], [7.599, 8.163, 9.207], [5.767, 7.822, 10.759], [2.106, 2.595, 0.138], [0.53, 0.511, 1.521], [8.975, 0.296, 0.7]]}}, "run_times": ["melt and quench on the learned potential PET-MAD-S 1.6 (with VASP's single points, to correct its pressure), 6 runs (97 to 100 atoms): 5,486 to 7,008 s each on 4 vCPUs (AMD EPYC).", "r²SCAN+rVV10 relaxation in VASP, 6 runs (97 to 100 atoms): 243 to 354 s each on 16 vCPUs (AMD EPYC, Intel Xeon).", "r²SCAN response to a field in VASP, 4 runs (100 atoms): 485 to 1,209 s each on 16 vCPUs (AMD EPYC, Intel Xeon).", "r²SCAN+rVV10 force constants in VASP, 4 runs (100 atoms): 512 to 665 s each on 16 vCPUs (AMD EPYC).", "r²SCAN+rVV10 elastic constants in VASP, 6 runs (97 to 100 atoms): 526 to 1,082 s each on 16 vCPUs (AMD EPYC, Intel Xeon).", "HSE06 levels in VASP, 4 runs (100 atoms): 117 to 153 s each on 16 vCPUs (AMD EPYC).", "r²SCAN optical spectrum in VASP, 4 runs (100 atoms): 349 to 1,001 s each on 16 vCPUs (AMD EPYC, Intel Xeon).", "r²SCAN response to a field in VASP (again, by damped steps, as the Born charges had missed their sum rule) (100 atoms): 1,673 s on 16 vCPUs (AMD EPYC)."]}